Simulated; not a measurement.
{"series": "A molecule breaks one of a surface atom's bonds (the etchant: HCl; the proton's relay: none; the surface: Si(100)-(2×1), with one H on each dimer atom; the site: 1; the bond: to *O (a back bond); the atom's end groups: H; the atom's bonds to the solid: 3)", "what_changes": "the O atoms in its back bonds", "about": "These values are gathered from the members' own records, and the series may have further members that aren't given here. A pair of members is compared in the methods that have both. The methods disagree on it if two put it in opposite orders, each by more than any stated margin, and it's otherwise too close to tell if one is within that margin. Signs are counted likewise. A percentage is null where the mean size is within the margin. Agreement between methods doesn't show that they're right.", "quantities": [{"quantity": "the barrier from the lowest earlier minimum on the surface to the saddle, in eV", "methods_and_checks": ["Plane-wave PAW DFT on slabs in VASP 6.6.1, with no zero-point terms. A learned potential proposed the structures, r²SCAN+rVV10 converged them, and any other method is a single point on those. Where 17 saddles from the same search were set against experiments, mostly for small molecules on silicon and metals, r²SCAN+rVV10's energy from the gas was off by 0.38 eV on average (70% of their mean size), and too low in 16. Against seven measured activation energies of eliminations from silanes, halodisilanes and germanes in the gas, r²SCAN+rVV10 with zero-point terms was off by 0.18 eV on average (8%), and missed our mark on the changes between like reactions (0.28 eV off, or about 100% of their mean size). On those molecules ωB97M-V (7%) and CCSD(T) (5%) met our marks. The highest step of one atom's removal didn't predict the measured activation energies of eight whole etches of Si and SiO₂, and missed our mark. Three of those, all by halogens or their atoms, had a stage for which no path to a stable product was found, and the other five were off by 0.8 eV on average (about 80%). These checks, and any counts of repeated searches, are from calculations in our DFT code, another code. The quickest 26 of 28 steps that were searched afresh in both codes had the same sort of outcome, though in one a search found only a part of the path. Their r²SCAN+rVV10 barriers and other energies differed by a mean 0.018 eV (under 2%), and by at most 0.05 eV but for two reaction energies (0.13 and 0.28 eV), whose searches probably found different products. The other 2 weren't compared. RPBE has no dispersion term, so can put a state that dispersion binds, as it does a large adsorbed molecule, far too high. The methods' agreement is therefore also counted without it. A value “on a cluster” is a hybrid's on the slab, corrected to the named method on a cluster that is cut from it, and so isn't independent of that hybrid's."], "members": [{"member": "1", "note": "Its own record lists a doubt.", "r²SCAN+rVV10": 1.0, "CCSD(T) on a cluster": 1.19, "HSE06-D3(BJ)": 1.02, "rev-vdW-DF2": 0.93, "RPBE": 1.01, "ωB97M-V on a cluster": 1.06}, {"member": "2", "note": "Its own record lists a doubt.", "r²SCAN+rVV10": 0.6, "CCSD(T) on a cluster": 0.8, "HSE06-D3(BJ)": 0.66, "rev-vdW-DF2": 0.57, "RPBE": 0.74, "ωB97M-V on a cluster": 0.69}], "agreement": {"margin": 0.03, "all methods but CCSD(T) on a cluster and RPBE and ωB97M-V on a cluster": {"on_each_member's_sign": {"agree": 2, "disagree": 0}, "on_each_pair's_order": {"agree": 1, "disagree": 0}}, "all methods": {"on_each_member's_sign": {"agree": 2, "disagree": 0}, "on_each_pair's_order": {"agree": 1, "disagree": 0}}, "HSE06-D3(BJ) against r²SCAN+rVV10": {"on_each_member's_sign": {"agree": 2, "disagree": 0}, "on_each_pair's_order": {"agree": 1, "disagree": 0}, "mean_difference": 0.04, "mean_absolute_difference_as_percent_of_the_mean_size": 5.0, "mean_absolute_difference_in_changes_between_members_as_percent_of_their_mean_size": 10.0}, "rev-vdW-DF2 against r²SCAN+rVV10": {"on_each_member's_sign": {"agree": 2, "disagree": 0}, "on_each_pair's_order": {"agree": 1, "disagree": 0}, "mean_difference": -0.05, "mean_absolute_difference_as_percent_of_the_mean_size": 6.2, "mean_absolute_difference_in_changes_between_members_as_percent_of_their_mean_size": 10.0}, "CCSD(T) on a cluster against r²SCAN+rVV10": {"on_each_member's_sign": {"agree": 2, "disagree": 0}, "on_each_pair's_order": {"agree": 1, "disagree": 0}, "mean_difference": 0.195, "mean_absolute_difference_as_percent_of_the_mean_size": 24.4, "mean_absolute_difference_in_changes_between_members_as_percent_of_their_mean_size": 2.5}, "RPBE against r²SCAN+rVV10": {"on_each_member's_sign": {"agree": 2, "disagree": 0}, "on_each_pair's_order": {"agree": 1, "disagree": 0}, "mean_difference": 0.075, "mean_absolute_difference_as_percent_of_the_mean_size": 9.4, "mean_absolute_difference_in_changes_between_members_as_percent_of_their_mean_size": 32.5}, "ωB97M-V on a cluster against r²SCAN+rVV10": {"on_each_member's_sign": {"agree": 2, "disagree": 0}, "on_each_pair's_order": {"agree": 1, "disagree": 0}, "mean_difference": 0.075, "mean_absolute_difference_as_percent_of_the_mean_size": 9.4, "mean_absolute_difference_in_changes_between_members_as_percent_of_their_mean_size": 7.5}}}, {"quantity": "the largest rise on the whole way from the reactants to the products, any desorption included, in eV", "methods_and_checks": ["Plane-wave PAW DFT on slabs in VASP 6.6.1, with no zero-point terms. A learned potential proposed the structures, r²SCAN+rVV10 converged them, and any other method is a single point on those. Where 17 saddles from the same search were set against experiments, mostly for small molecules on silicon and metals, r²SCAN+rVV10's energy from the gas was off by 0.38 eV on average (70% of their mean size), and too low in 16. Against seven measured activation energies of eliminations from silanes, halodisilanes and germanes in the gas, r²SCAN+rVV10 with zero-point terms was off by 0.18 eV on average (8%), and missed our mark on the changes between like reactions (0.28 eV off, or about 100% of their mean size). On those molecules ωB97M-V (7%) and CCSD(T) (5%) met our marks. The highest step of one atom's removal didn't predict the measured activation energies of eight whole etches of Si and SiO₂, and missed our mark. Three of those, all by halogens or their atoms, had a stage for which no path to a stable product was found, and the other five were off by 0.8 eV on average (about 80%). These checks, and any counts of repeated searches, are from calculations in our DFT code, another code. The quickest 26 of 28 steps that were searched afresh in both codes had the same sort of outcome, though in one a search found only a part of the path. Their r²SCAN+rVV10 barriers and other energies differed by a mean 0.018 eV (under 2%), and by at most 0.05 eV but for two reaction energies (0.13 and 0.28 eV), whose searches probably found different products. The other 2 weren't compared. RPBE has no dispersion term, so can put a state that dispersion binds, as it does a large adsorbed molecule, far too high. The methods' agreement is therefore also counted without it. A value “on a cluster” is a hybrid's on the slab, corrected to the named method on a cluster that is cut from it, and so isn't independent of that hybrid's."], "members": [{"member": "1", "note": "Its own record lists a doubt.", "r²SCAN+rVV10": 1.0, "CCSD(T) on a cluster": 1.19, "HSE06-D3(BJ)": 1.02, "rev-vdW-DF2": 0.93, "RPBE": 1.04, "ωB97M-V on a cluster": 1.06}, {"member": "2", "note": "Its own record lists a doubt.", "r²SCAN+rVV10": 0.6, "CCSD(T) on a cluster": 0.8, "HSE06-D3(BJ)": 0.66, "rev-vdW-DF2": 0.57, "RPBE": 0.81, "ωB97M-V on a cluster": 0.69}], "agreement": {"margin": 0.03, "all methods but CCSD(T) on a cluster and RPBE and ωB97M-V on a cluster": {"on_each_member's_sign": {"agree": 2, "disagree": 0}, "on_each_pair's_order": {"agree": 1, "disagree": 0}}, "all methods": {"on_each_member's_sign": {"agree": 2, "disagree": 0}, "on_each_pair's_order": {"agree": 1, "disagree": 0}}, "HSE06-D3(BJ) against r²SCAN+rVV10": {"on_each_member's_sign": {"agree": 2, "disagree": 0}, "on_each_pair's_order": {"agree": 1, "disagree": 0}, "mean_difference": 0.04, "mean_absolute_difference_as_percent_of_the_mean_size": 5.0, "mean_absolute_difference_in_changes_between_members_as_percent_of_their_mean_size": 10.0}, "rev-vdW-DF2 against r²SCAN+rVV10": {"on_each_member's_sign": {"agree": 2, "disagree": 0}, "on_each_pair's_order": {"agree": 1, "disagree": 0}, "mean_difference": -0.05, "mean_absolute_difference_as_percent_of_the_mean_size": 6.2, "mean_absolute_difference_in_changes_between_members_as_percent_of_their_mean_size": 10.0}, "CCSD(T) on a cluster against r²SCAN+rVV10": {"on_each_member's_sign": {"agree": 2, "disagree": 0}, "on_each_pair's_order": {"agree": 1, "disagree": 0}, "mean_difference": 0.195, "mean_absolute_difference_as_percent_of_the_mean_size": 24.4, "mean_absolute_difference_in_changes_between_members_as_percent_of_their_mean_size": 2.5}, "RPBE against r²SCAN+rVV10": {"on_each_member's_sign": {"agree": 2, "disagree": 0}, "on_each_pair's_order": {"agree": 1, "disagree": 0}, "mean_difference": 0.125, "mean_absolute_difference_as_percent_of_the_mean_size": 15.6, "mean_absolute_difference_in_changes_between_members_as_percent_of_their_mean_size": 42.5}, "ωB97M-V on a cluster against r²SCAN+rVV10": {"on_each_member's_sign": {"agree": 2, "disagree": 0}, "on_each_pair's_order": {"agree": 1, "disagree": 0}, "mean_difference": 0.075, "mean_absolute_difference_as_percent_of_the_mean_size": 9.4, "mean_absolute_difference_in_changes_between_members_as_percent_of_their_mean_size": 7.5}}}, {"quantity": "the saddle's energy from the gas, in eV", "methods_and_checks": ["Plane-wave PAW DFT on slabs in VASP 6.6.1, with no zero-point terms. A learned potential proposed the structures, r²SCAN+rVV10 converged them, and any other method is a single point on those. Where 17 saddles from the same search were set against experiments, mostly for small molecules on silicon and metals, r²SCAN+rVV10's energy from the gas was off by 0.38 eV on average (70% of their mean size), and too low in 16. Against seven measured activation energies of eliminations from silanes, halodisilanes and germanes in the gas, r²SCAN+rVV10 with zero-point terms was off by 0.18 eV on average (8%), and missed our mark on the changes between like reactions (0.28 eV off, or about 100% of their mean size). On those molecules ωB97M-V (7%) and CCSD(T) (5%) met our marks. The highest step of one atom's removal didn't predict the measured activation energies of eight whole etches of Si and SiO₂, and missed our mark. Three of those, all by halogens or their atoms, had a stage for which no path to a stable product was found, and the other five were off by 0.8 eV on average (about 80%). These checks, and any counts of repeated searches, are from calculations in our DFT code, another code. The quickest 26 of 28 steps that were searched afresh in both codes had the same sort of outcome, though in one a search found only a part of the path. Their r²SCAN+rVV10 barriers and other energies differed by a mean 0.018 eV (under 2%), and by at most 0.05 eV but for two reaction energies (0.13 and 0.28 eV), whose searches probably found different products. The other 2 weren't compared. RPBE has no dispersion term, so can put a state that dispersion binds, as it does a large adsorbed molecule, far too high. The methods' agreement is therefore also counted without it. A value “on a cluster” is a hybrid's on the slab, corrected to the named method on a cluster that is cut from it, and so isn't independent of that hybrid's."], "members": [{"member": "1", "note": "Its own record lists a doubt.", "r²SCAN+rVV10": 0.7, "CCSD(T) on a cluster": 0.89, "HSE06-D3(BJ)": 0.68, "rev-vdW-DF2": 0.62, "RPBE": 1.04, "ωB97M-V on a cluster": 0.76}, {"member": "2", "note": "Its own record lists a doubt.", "r²SCAN+rVV10": 0.32, "CCSD(T) on a cluster": 0.53, "HSE06-D3(BJ)": 0.34, "rev-vdW-DF2": 0.27, "RPBE": 0.81, "ωB97M-V on a cluster": 0.41}], "agreement": {"margin": 0.03, "all methods but CCSD(T) on a cluster and RPBE and ωB97M-V on a cluster": {"on_each_member's_sign": {"agree": 2, "disagree": 0}, "on_each_pair's_order": {"agree": 1, "disagree": 0}}, "all methods": {"on_each_member's_sign": {"agree": 2, "disagree": 0}, "on_each_pair's_order": {"agree": 1, "disagree": 0}}, "HSE06-D3(BJ) against r²SCAN+rVV10": {"on_each_member's_sign": {"agree": 2, "disagree": 0}, "on_each_pair's_order": {"agree": 1, "disagree": 0}, "mean_difference": 0.0, "mean_absolute_difference_as_percent_of_the_mean_size": 3.9, "mean_absolute_difference_in_changes_between_members_as_percent_of_their_mean_size": 10.5}, "rev-vdW-DF2 against r²SCAN+rVV10": {"on_each_member's_sign": {"agree": 2, "disagree": 0}, "on_each_pair's_order": {"agree": 1, "disagree": 0}, "mean_difference": -0.065, "mean_absolute_difference_as_percent_of_the_mean_size": 12.7, "mean_absolute_difference_in_changes_between_members_as_percent_of_their_mean_size": 7.9}, "CCSD(T) on a cluster against r²SCAN+rVV10": {"on_each_member's_sign": {"agree": 2, "disagree": 0}, "on_each_pair's_order": {"agree": 1, "disagree": 0}, "mean_difference": 0.2, "mean_absolute_difference_as_percent_of_the_mean_size": 39.2, "mean_absolute_difference_in_changes_between_members_as_percent_of_their_mean_size": 5.3}, "RPBE against r²SCAN+rVV10": {"on_each_member's_sign": {"agree": 2, "disagree": 0}, "on_each_pair's_order": {"agree": 1, "disagree": 0}, "mean_difference": 0.415, "mean_absolute_difference_as_percent_of_the_mean_size": 81.4, "mean_absolute_difference_in_changes_between_members_as_percent_of_their_mean_size": 39.5}, "ωB97M-V on a cluster against r²SCAN+rVV10": {"on_each_member's_sign": {"agree": 2, "disagree": 0}, "on_each_pair's_order": {"agree": 1, "disagree": 0}, "mean_difference": 0.075, "mean_absolute_difference_as_percent_of_the_mean_size": 14.7, "mean_absolute_difference_in_changes_between_members_as_percent_of_their_mean_size": 7.9}}}, {"quantity": "the adsorption energy, in eV", "methods_and_checks": ["Plane-wave PAW DFT on slabs in VASP 6.6.1, with no zero-point terms. A learned potential proposed the structures, r²SCAN+rVV10 converged them, and any other method is a single point on those. Where 17 saddles from the same search were set against experiments, mostly for small molecules on silicon and metals, r²SCAN+rVV10's energy from the gas was off by 0.38 eV on average (70% of their mean size), and too low in 16. Against seven measured activation energies of eliminations from silanes, halodisilanes and germanes in the gas, r²SCAN+rVV10 with zero-point terms was off by 0.18 eV on average (8%), and missed our mark on the changes between like reactions (0.28 eV off, or about 100% of their mean size). On those molecules ωB97M-V (7%) and CCSD(T) (5%) met our marks. The highest step of one atom's removal didn't predict the measured activation energies of eight whole etches of Si and SiO₂, and missed our mark. Three of those, all by halogens or their atoms, had a stage for which no path to a stable product was found, and the other five were off by 0.8 eV on average (about 80%). These checks, and any counts of repeated searches, are from calculations in our DFT code, another code. The quickest 26 of 28 steps that were searched afresh in both codes had the same sort of outcome, though in one a search found only a part of the path. Their r²SCAN+rVV10 barriers and other energies differed by a mean 0.018 eV (under 2%), and by at most 0.05 eV but for two reaction energies (0.13 and 0.28 eV), whose searches probably found different products. The other 2 weren't compared. RPBE has no dispersion term, so can put a state that dispersion binds, as it does a large adsorbed molecule, far too high. The methods' agreement is therefore also counted without it. A value “on a cluster” is a hybrid's on the slab, corrected to the named method on a cluster that is cut from it, and so isn't independent of that hybrid's."], "members": [{"member": "1", "note": "Its own record lists a doubt.", "r²SCAN+rVV10": -0.3, "CCSD(T) on a cluster": -0.29, "HSE06-D3(BJ)": -0.34, "rev-vdW-DF2": -0.32, "RPBE": 0.03, "ωB97M-V on a cluster": -0.3}, {"member": "2", "note": "Its own record lists a doubt.", "r²SCAN+rVV10": -0.28, "CCSD(T) on a cluster": -0.27, "HSE06-D3(BJ)": -0.31, "rev-vdW-DF2": -0.29, "RPBE": 0.07, "ωB97M-V on a cluster": -0.28}], "agreement": {"margin": 0.03, "all methods but CCSD(T) on a cluster and RPBE and ωB97M-V on a cluster": {"on_each_member's_sign": {"agree": 2, "disagree": 0}, "on_each_pair's_order": {"agree": 0, "disagree": 0, "too_close_to_tell": 1}}, "all methods": {"on_each_member's_sign": {"agree": 0, "disagree": 1, "too_close_to_tell": 1}, "on_each_pair's_order": {"agree": 0, "disagree": 0, "too_close_to_tell": 1}}, "HSE06-D3(BJ) against r²SCAN+rVV10": {"on_each_member's_sign": {"agree": 2, "disagree": 0}, "on_each_pair's_order": {"agree": 0, "disagree": 0, "too_close_to_tell": 1}, "mean_difference": -0.035, "mean_absolute_difference_as_percent_of_the_mean_size": 12.1, "mean_absolute_difference_in_changes_between_members_as_percent_of_their_mean_size": null}, "rev-vdW-DF2 against r²SCAN+rVV10": {"on_each_member's_sign": {"agree": 2, "disagree": 0}, "on_each_pair's_order": {"agree": 0, "disagree": 0, "too_close_to_tell": 1}, "mean_difference": -0.015, "mean_absolute_difference_as_percent_of_the_mean_size": 5.2, "mean_absolute_difference_in_changes_between_members_as_percent_of_their_mean_size": null}, "CCSD(T) on a cluster against r²SCAN+rVV10": {"on_each_member's_sign": {"agree": 2, "disagree": 0}, "on_each_pair's_order": {"agree": 0, "disagree": 0, "too_close_to_tell": 1}, "mean_difference": 0.01, "mean_absolute_difference_as_percent_of_the_mean_size": 3.4, "mean_absolute_difference_in_changes_between_members_as_percent_of_their_mean_size": null}, "RPBE against r²SCAN+rVV10": {"on_each_member's_sign": {"agree": 0, "disagree": 1, "too_close_to_tell": 1}, "on_each_pair's_order": {"agree": 0, "disagree": 0, "too_close_to_tell": 1}, "mean_difference": 0.34, "mean_absolute_difference_as_percent_of_the_mean_size": 117.2, "mean_absolute_difference_in_changes_between_members_as_percent_of_their_mean_size": null}, "ωB97M-V on a cluster against r²SCAN+rVV10": {"on_each_member's_sign": {"agree": 2, "disagree": 0}, "on_each_pair's_order": {"agree": 0, "disagree": 0, "too_close_to_tell": 1}, "mean_difference": 0.0, "mean_absolute_difference_as_percent_of_the_mean_size": 0.0, "mean_absolute_difference_in_changes_between_members_as_percent_of_their_mean_size": null}}}, {"quantity": "the reaction energy, in eV", "methods_and_checks": ["Plane-wave PAW DFT on slabs in VASP 6.6.1, with no zero-point terms. A learned potential proposed the structures, r²SCAN+rVV10 converged them, and any other method is a single point on those. Where 17 saddles from the same search were set against experiments, mostly for small molecules on silicon and metals, r²SCAN+rVV10's energy from the gas was off by 0.38 eV on average (70% of their mean size), and too low in 16. Against seven measured activation energies of eliminations from silanes, halodisilanes and germanes in the gas, r²SCAN+rVV10 with zero-point terms was off by 0.18 eV on average (8%), and missed our mark on the changes between like reactions (0.28 eV off, or about 100% of their mean size). On those molecules ωB97M-V (7%) and CCSD(T) (5%) met our marks. The highest step of one atom's removal didn't predict the measured activation energies of eight whole etches of Si and SiO₂, and missed our mark. Three of those, all by halogens or their atoms, had a stage for which no path to a stable product was found, and the other five were off by 0.8 eV on average (about 80%). These checks, and any counts of repeated searches, are from calculations in our DFT code, another code. The quickest 26 of 28 steps that were searched afresh in both codes had the same sort of outcome, though in one a search found only a part of the path. Their r²SCAN+rVV10 barriers and other energies differed by a mean 0.018 eV (under 2%), and by at most 0.05 eV but for two reaction energies (0.13 and 0.28 eV), whose searches probably found different products. The other 2 weren't compared. RPBE has no dispersion term, so can put a state that dispersion binds, as it does a large adsorbed molecule, far too high. The methods' agreement is therefore also counted without it. A value “on a cluster” is a hybrid's on the slab, corrected to the named method on a cluster that is cut from it, and so isn't independent of that hybrid's."], "members": [{"member": "1", "note": "Its own record lists a doubt.", "r²SCAN+rVV10": 0.52, "CCSD(T) on a cluster": 0.64, "HSE06-D3(BJ)": 0.46, "rev-vdW-DF2": 0.46, "RPBE": 0.85, "ωB97M-V on a cluster": 0.51}, {"member": "2", "note": "Its own record lists a doubt.", "r²SCAN+rVV10": -0.18, "CCSD(T) on a cluster": 0.0, "HSE06-D3(BJ)": -0.14, "rev-vdW-DF2": -0.23, "RPBE": 0.19, "ωB97M-V on a cluster": -0.09}], "agreement": {"margin": 0.03, "all methods but CCSD(T) on a cluster and RPBE and ωB97M-V on a cluster": {"on_each_member's_sign": {"agree": 2, "disagree": 0}, "on_each_pair's_order": {"agree": 1, "disagree": 0}}, "all methods": {"on_each_member's_sign": {"agree": 1, "disagree": 1}, "on_each_pair's_order": {"agree": 1, "disagree": 0}}, "HSE06-D3(BJ) against r²SCAN+rVV10": {"on_each_member's_sign": {"agree": 2, "disagree": 0}, "on_each_pair's_order": {"agree": 1, "disagree": 0}, "mean_difference": -0.01, "mean_absolute_difference_as_percent_of_the_mean_size": 14.3, "mean_absolute_difference_in_changes_between_members_as_percent_of_their_mean_size": 14.3}, "rev-vdW-DF2 against r²SCAN+rVV10": {"on_each_member's_sign": {"agree": 2, "disagree": 0}, "on_each_pair's_order": {"agree": 1, "disagree": 0}, "mean_difference": -0.055, "mean_absolute_difference_as_percent_of_the_mean_size": 15.7, "mean_absolute_difference_in_changes_between_members_as_percent_of_their_mean_size": 1.4}, "CCSD(T) on a cluster against r²SCAN+rVV10": {"on_each_member's_sign": {"agree": 1, "disagree": 0, "too_close_to_tell": 1}, "on_each_pair's_order": {"agree": 1, "disagree": 0}, "mean_difference": 0.15, "mean_absolute_difference_as_percent_of_the_mean_size": 42.9, "mean_absolute_difference_in_changes_between_members_as_percent_of_their_mean_size": 8.6}, "RPBE against r²SCAN+rVV10": {"on_each_member's_sign": {"agree": 1, "disagree": 1}, "on_each_pair's_order": {"agree": 1, "disagree": 0}, "mean_difference": 0.35, "mean_absolute_difference_as_percent_of_the_mean_size": 100.0, "mean_absolute_difference_in_changes_between_members_as_percent_of_their_mean_size": 5.7}, "ωB97M-V on a cluster against r²SCAN+rVV10": {"on_each_member's_sign": {"agree": 2, "disagree": 0}, "on_each_pair's_order": {"agree": 1, "disagree": 0}, "mean_difference": 0.04, "mean_absolute_difference_as_percent_of_the_mean_size": 14.3, "mean_absolute_difference_in_changes_between_members_as_percent_of_their_mean_size": 14.3}}}]}